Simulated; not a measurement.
{"formula": "Ti6IrZn", "space_group": "Pm-3", "property": "Bader charges", "method": {"name": "r²SCAN, with Bader's analysis of the density", "program": "our DFT code", "known_error": "In our tests on over 100 crystals, our DFT code's and VASP's mean charges of an element differed by 0.01 e in the median, and by about 0.3 e at most, in perchlorates, where our DFT code's match a calculation with all the electrons."}, "notes": ["A Bader charge is not an oxidation state: in a salt it's usually smaller, and in an alloy it also counts how the atoms share the space.", "Our own script averages the atoms' charges, and gives any maximum of the density on a bond between two like atoms of a non-metal or metalloid to those atoms.", "Electrons between the atoms, as in an electride, count as an atom's unless the density has a maximum there.", "The values leave out spin–orbit coupling.", "The remaining notes are on the crystal's structure and ground state.", "r²SCAN can give a metal moments that are too large, or that the real one lacks, and can choose the wrong order."], "caution": "The crystal's structure or ground state is in some doubt; see the notes after the results.", "structure": {"cell": {"a": 5.029}, "sites": [["Ti", "6f", 0.2499, 0, 0.5], ["Ir", "1a", 0, 0, 0], ["Zn", "1b", 0.5, 0.5, 0.5]], "relaxed_in": "r²SCAN", "starting_structure": "a calculated one from the Open Quantum Materials Database"}, "values": {"mean_charges_e": {"Ti": 0.78, "Ir": -2.97, "Zn": -1.68}, "mean_basin_volumes_Å3": {"Ti": 12.8, "Ir": 28.7, "Zn": 21.4}}, "ground_state": {"method": "r²SCAN", "program": "our DFT code", "energy_above_hull_meV_per_atom": 16, "magnetic_order": "ferromagnetic", "kind_of_order_is_decided_in_this_method": false}, "notes_on_the_results": {"notes": ["The remaining notes are on the crystal's structure and ground state.", "The magnetic order is undecided, since the lowest states are too close to rank with confidence."]}, "run_times": {"this_property": ["Our DFT code, r²SCAN single point with Bader charges (8 atoms, 864 k-points, spin-polarised): 50 s on 4 vCPUs (AMD EPYC)."]}}